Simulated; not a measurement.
{"formula": "NiPt3", "space_group": "P4/mmm", "property": "dilute substitutional solute", "of": {"solute": "Mn"}, "method": {"name": "r²SCAN supercell, relaxed in a fixed cell and corrected for its strain", "program": "dft", "known_error": "In pure non-magnetic metals, plain r²SCAN missed 22 measured heats of solution by 0.13 eV on average and up to 0.5, 32 changes of volume by 0.6 Å³ and up to 3.8, with transition metals' the worst, and 18 bindings with a vacancy by 0.07 eV and up to 0.2, and all three heats at saturation were 0.3 to 0.7 eV too high; no compound was checked; no magnet was checked in this functional."}, "notes": ["One atom of Mn took the place of one of Pt or Ni in a ferromagnetic supercell of 48 atoms that repeats every 9.3 Å, and the atoms were relaxed in the fixed cell. Each of three unlike sites was calculated.", "An element's sites are numbered in the order in which the structure lists them.", "The values leave out spin–orbit coupling.", "The remaining notes are on the crystal's structure and ground state.", "r²SCAN can give a metal moments that are too large, or that the real one lacks, and can choose the wrong order."], "structure": {"cell": {"a": 2.744, "c": 7.564}, "sites": [["Ni", "1a", 0, 0, 0], ["Pt", "1b", 0, 0, 0.5], ["Pt", "2h", 0.5, 0.5, 0.2284]], "relaxed_in": "r²SCAN", "starting_structure": "a calculated one from the Alexandria database"}, "values": {"replaces": "Pt", "site": ["Pt", "1b", 0, 0, 0.5], "heat_of_solution_from_its_element_eV": -1.62, "chemical_potential_of_the_replaced_atom_for_that_heat_from_its_element_eV": -0.03, "heat_of_solution_at_saturation_eV": 0.37, "change_of_volume_Å3_per_solute_atom": -1.0, "solute_moment_μB": -4.1}, "ground_state": {"method": "r²SCAN", "program": "dft", "energy_above_hull_meV_per_atom": 3, "magnetic_order": "ferromagnetic"}, "notes_on_the_results": {"notes": ["Its heat of solution on Pt1 is −1.62 eV, counted from antiferromagnetic δ-Mn (space group Im-3m, lower in r²SCAN than its usual form), so dissolving it gives off heat. That is for the growth of the host that favours the solute most, with a chemical potential, counted from the element at 0 K, of −0.03 eV for Pt, in equilibrium with solid NiPt₂ from Alexandria and solid Ni₂Pt₇ from Alexandria. The heat would be −1.55 eV on Ni and −1.34 eV on Pt2, in the growth that favours each. At saturation the heat on Pt1 is 0.37 eV, with chemical potentials, counted from the elements at 0 K, of −1.99 eV for Mn and −0.03 eV for Pt, in equilibrium with solid NiPt₂ from Alexandria, solid Ni₂Pt₇ from Alexandria and solid MnPt₅ from Alexandria. That heat depends on how stable solid NiPt₂, solid Ni₂Pt₇ and solid MnPt₅ really are, for which only a predicted structure was used. The higher the heat at saturation, the less dissolves.", "With the Mn on Pt1, relaxing moves the nearest atoms: 12 Pt by 0.02 Å inwards. The Mn stays on the site, and as nearest neighbours has 12 Pt at 2.71 to 2.81 Å. By the cell's stress and the host's bulk modulus, each atom of Mn would shrink the crystal by 1.0 Å³, or 7% of a mean atom's volume. The Mn has a moment of 4.08 μB, against the host's. It changes the crystal's net moment by −5.32 μB.", "On Ni the Mn would change the volume by +2.6 Å³, has a moment of 3.79 μB along the host's, and has 8 Pt at 2.63 Å and 4 Ni at 2.73 Å. On Pt2 it would change the volume by −0.5 Å³, has a moment of 3.96 μB along the host's, and has 4 Ni at 2.66 Å and 8 Pt at 2.70 to 2.73 Å.", "No site between the atoms was calculated. Each cell was relaxed again after the Mn had been pushed 0.3 Å off its place, so that no symmetry could hold it. That gained no more than 0.02 eV. A lower form may still have been missed. Zero-point motion and the entropy of vibrations are left out."]}, "run_times": {"this_property": ["Choice of a supercell: 3 s on 16 vCPUs (AMD EPYC).", "r²SCAN single point (4 atoms, 2,592 k-points, spin-polarised): 53 s on 4 vCPUs (AMD EPYC).", "r²SCAN single point, 2 runs (4 atoms, 2,592 k-points, spin-polarised): 48 to 60 s each on 4 vCPUs (AMD EPYC).", "r²SCAN single point, 9 runs (48 atoms, spin-polarised): from 36 s (24 k-points) to 8.4 min (6×6×6 k-mesh) on 16 vCPUs (AMD EPYC), summing to 23 min.", "r²SCAN relaxation in a fixed cell, 10 runs (48 atoms, 24 k-points, spin-polarised): from 57 s (4 steps) to 2.8 min (5 steps) on 16 vCPUs (AMD EPYC), summing to 19 min.", "Together these used 11 vCPU-hours.", "Its runs, timed or not, include those on the perfect crystal, but not any shared ones behind its elements' energies and its competing phases."]}}